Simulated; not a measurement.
{"case": "Sn in place of Ge at the interface of NiGe(212) on Ge(001)", "method": "The results below are calculated by density functional theory, and not measured. Each follows the name of its functional. The learned potential PET-MAD relaxed 271 starting structures. From its lowest, r²SCAN in our DFT code (PAW, 500 eV, Gaussian smearing of 0.1 eV) relaxed 21 to 0.02 eV/Å on a shifted 3×3 k-mesh, and gave the listed sites' values on 6×5. The slab has a dipole correction. Its two ends are held, at the distance that PET-MAD's relaxation or else the clean cell gave, unless r²SCAN's stress across it was over 0.3 GPa and so reset that. HSE06, also in our DFT code, ran on the whole cell at r²SCAN's structures. Its value is its difference from r²SCAN on 2×2, added to r²SCAN's. Taking that on 2×2 with another shift instead moves the energies and shifts that are given by up to 0.01 eV. For 5 of HSE06's sites our DFT code warned that a state with a gap or unpaired electrons might lie lower, which wasn't pursued. Band edges are the bulk crystal's in the same functional, placed in the cell by the potential at its atoms. For the lower density, only each region's lowest site, and any undistorted rival of a distorted one, were relaxed again by r²SCAN in a wider cell, with spin where they had it and values on 2×4. The meshes leave a change of under about 0.03 eV between the densities unresolved. A site has spin only where a moment is given. Nothing has spin–orbit coupling.", "check_against_measurements": "This method failed its check against measurements: r²SCAN missed 14 segregation and partition energies at silicides and germanides by 0.46 eV (root mean square), against 0.28 eV for guessing zero, though nearly all of those rest on one study each and about half weren't at equilibrium. Its shifts at the lowest site missed 22 measured changes in the effective barrier, mostly at unknown densities of dopant, by 0.26 eV, against 0.29 eV for guessing no change, and had the right sign for only 11 of the 15 that were 0.1 eV or more. No measurement tested the segregation energy from the semiconductor's interior, which site is lowest, the barriers themselves, or any value in HSE06 or at the lower density.", "numerical_checks": "In 24 cases at contacts, r²SCAN single points in VASP came within 0.08 eV of our DFT code's for one segregation energy each and any shift, and a finer k-mesh moved those by up to 0.04 eV. A longer search found no lower site for that energy but for a form of Se in Si that only a dense sheet can take. A slab thinner by a fifth moved four dopants' energies at one contact by up to 0.07 eV from the semiconductor's interior and 0.13 eV from the metal's.", "limits": "This is one ordered interface at 0 K, with one dopant atom in each cell. It has no steps, dislocations, vacancies, clusters or second phases, which can dominate a real sample, and nothing tests whether so much of the dopant would dissolve.", "interface": "Calculated figures here are r²SCAN's, unless another method is named. NiGe (MnP type, space group Pnma, with a = 5.31, b = 3.45 and c = 5.80 Å before straining) is laid with its (212) face on Ge(001), and its [−1 0 1] direction along the semiconductor's [1 −1 0]. The semiconductor has r²SCAN's own lattice, and the contact is strained to fit it, by +2.1% along that direction and +1.1% across it, with a shear strain of 2.2%. That leaves it under a mean tension of 3.5 GPa, which a relaxed film lacks. That stress lowers a dopant's energy inside the contact by about 0.11 eV for each 5 Å³ that it adds, and does the opposite for one that shrinks the crystal. This orientation was picked because it fits a small cell, and needn't be the one in which a real film grows. The Ge ends in a plane of 3 Ge (a whole one has 4), with 1 bond between those atoms. The next plane has 1 Ni, and the one over it 4 Ni and 4 Ge. At the interface, 1 Ni lies off the contact's own sites, and is counted with it. The bonds from the semiconductor to the contact, up to 1.2 times the sum of the covalent radii, are 10 Ge–Ni of 2.33 to 2.55 Å and 3 Ge–Ge of 2.63 to 2.83 Å. The slab has 30 Å of the semiconductor under 17 Å of the contact. The contact's far face is held on the strained crystal's sites, and is bare. Hydrogen closes every bond of the semiconductor's far face. The learned potential PET-MAD searched over where each crystal ends and how the two lie, with single atoms of Ni and Ge added or removed, and r²SCAN relaxed 10 of its lowest structures. The lowest of those was taken. Short anneals with that potential then found no lower arrangement of the same atoms. The search may have missed a lower structure, and kept only abrupt ones, so any mixing or further reaction of the two crystals is left out. The structure wasn't compared with a measured one.", "definitions": "The segregation energy is that of the cell with Sn on the lowest site found at the interface, less that with it on the lowest found in one side's interior, both in place of Ge. It is negative where the dopant prefers the interface, which reaches from about 3.6 Å under the boundary to 3.9 Å over it. The boundary is the height at which Ge, below, meets NiGe. The energies in sites count from that lowest site at the interface. Every cell is neutral and has one dopant, so in an interior too the dopants form a sheet. Its carriers can pass to the other side, 1 to 2 nm away, so that reference isn't a bulk crystal's at a set Fermi level. The shift is the doped cell's barrier for electrons less the clean cell's, from the electrostatic potential at the deep atoms of each side, so that it includes any band bending in the first 1 to 2 nm. The barrier for holes changes by as much the other way. A barrier lies between the Fermi level and a band edge of bulk Ge, and is negative where the Fermi level is in that band. Sn was also tried in place of Ni or as an interstitial, with DFT only where the potential put that near the lowest. Sites that replace different atoms are compared at the chemical potentials that the crystals Ge and NiGe set.", "warnings": ["HSE06 had a coarse k-mesh here, on which other contacts' shifts were up to about 0.1 eV off.", "In r²SCAN the fit leaves NiGe under a mean tension of 3.5 GPa, which can move a misfitting dopant's energy there by tenths of an eV from a relaxed film's.", "Some of these results are doubtful; see the notes after them."], "dopant_density_in_1e14_per_cm2": 1.55, "segregation_energy_eV": {"from the interior of Ge": {"r2SCAN": -0.41, "HSE06": -0.41}, "from the interior of NiGe": {"r2SCAN": -0.44, "HSE06": -0.36}}, "electron_barrier_shift_eV": {"r2SCAN": -0.02, "HSE06": -0.03}, "lowest_site_at_the_interface": {"relaxed_in": "r2SCAN", "place": "the first atomic layer of Ge", "sort": "in place of Ge", "height_over_the_boundary_A": 0.1, "neighbours": "2 Ni at 2.49 to 2.58 Å and 2 Ge at 2.65 to 2.77 Å", "replaces_atom": 91}, "partition_energy_eV": {"inside NiGe less inside Ge": {"r2SCAN": 0.03, "HSE06": -0.05}}, "barriers_eV": {"r2SCAN": {"clean": {"for electrons": 0.35, "for holes": 0.01}, "doped": {"for electrons": 0.33, "for holes": 0.03}}, "HSE06": {"clean": {"for electrons": 0.61, "for holes": 0.13}, "doped": {"for electrons": 0.58, "for holes": 0.16}}}, "at_a_lower_density_in_r2SCAN": {"dopant_density_in_1e14_per_cm2": 0.78, "segregation_energy_eV": {"from the interior of Ge": -0.37, "from the interior of NiGe": -0.42}, "electron_barrier_shift_eV": -0.01, "neighbours_at_the_interface": "2 Ni at 2.48 to 2.58 Å and 2 Ge at 2.64 to 2.77 Å"}, "sites": [{"relaxed_in": "r2SCAN", "place": "the interior of Ge", "sort": "in place of Ge", "height_over_the_boundary_A": -14.2, "neighbours": "4 Ge at 2.59 to 2.60 Å", "replaces_atom": 51, "counts_as_the_interface": false, "energy_eV": {"r2SCAN": 0.41, "HSE06": 0.41}}, {"relaxed_in": "r2SCAN", "place": "the seventh atomic layer of Ge", "sort": "in place of Ge", "height_over_the_boundary_A": -8.6, "neighbours": "4 Ge at 2.59 to 2.60 Å", "replaces_atom": 55, "counts_as_the_interface": false, "energy_eV": {"r2SCAN": 0.39}}, {"relaxed_in": "r2SCAN", "place": "the third atomic layer of Ge", "sort": "in place of Ge", "height_over_the_boundary_A": -2.7, "neighbours": "4 Ge at 2.61 to 2.64 Å", "replaces_atom": 84, "counts_as_the_interface": true, "energy_eV": {"r2SCAN": 0.12, "HSE06": 0.13}, "electron_barrier_shift_eV": {"r2SCAN": 0.0, "HSE06": -0.01}}, {"relaxed_in": "r2SCAN", "place": "the second atomic layer of Ge", "sort": "in place of Ge", "height_over_the_boundary_A": -1.6, "neighbours": "2 Ni at 2.54 to 2.56 Å and 2 Ge at 2.60 to 2.62 Å", "replaces_atom": 80, "counts_as_the_interface": true, "energy_eV": {"r2SCAN": 0.07}, "electron_barrier_shift_eV": {"r2SCAN": -0.01}}, {"relaxed_in": "r2SCAN", "place": "the second atomic layer of Ge", "sort": "in place of Ge", "height_over_the_boundary_A": -1.4, "neighbours": "2 Ni at 2.56 to 2.67 Å and 3 Ge at 2.63 to 2.88 Å", "replaces_atom": 81, "counts_as_the_interface": true, "energy_eV": {"r2SCAN": 0.02, "HSE06": 0.02}, "electron_barrier_shift_eV": {"r2SCAN": -0.01, "HSE06": -0.02}}, {"relaxed_in": "r2SCAN", "place": "the first atomic layer of Ge", "sort": "in place of Ge", "height_over_the_boundary_A": 0.1, "neighbours": "2 Ni at 2.49 to 2.58 Å and 2 Ge at 2.65 to 2.77 Å", "replaces_atom": 91, "counts_as_the_interface": true, "energy_eV": {"r2SCAN": 0.0, "HSE06": 0.0}, "electron_barrier_shift_eV": {"r2SCAN": -0.02, "HSE06": -0.03}}, {"relaxed_in": "r2SCAN", "place": "the third atomic layer of NiGe", "sort": "in place of Ge", "height_over_the_boundary_A": 2.2, "neighbours": "6 Ni at 2.49 to 2.92 Å", "replaces_atom": 110, "counts_as_the_interface": true, "energy_eV": {"r2SCAN": 0.04}, "electron_barrier_shift_eV": {"r2SCAN": 0.01}}, {"relaxed_in": "r2SCAN", "place": "the interior of NiGe", "sort": "in place of Ge", "height_over_the_boundary_A": 8.2, "neighbours": "6 Ni at 2.49 to 2.62 Å and 1 Ge at 2.89 Å", "replaces_atom": 134, "counts_as_the_interface": false, "energy_eV": {"r2SCAN": 0.45}}, {"relaxed_in": "r2SCAN", "place": "the interior of NiGe", "sort": "in place of Ge", "height_over_the_boundary_A": 9.2, "neighbours": "6 Ni at 2.51 to 2.60 Å and 1 Ge at 2.90 Å", "replaces_atom": 143, "counts_as_the_interface": false, "energy_eV": {"r2SCAN": 0.44, "HSE06": 0.36}}], "change_in_an_electrons_potential_energy": {"about": "In r²SCAN, with the dopant on that lowest site: the median over the other atoms in slices of 4 Å, against the deep atoms of Ge.", "height_over_the_boundary_A": [-29, -26, -22, -19, -14, -10, -6, -2, 2, 6, 10, 14, 17], "eV": [0.0, 0.0, 0.0, 0.0, 0.0, 0.0, -0.01, 0.0, 0.03, 0.02, 0.02, 0.02, 0.02]}, "structures": {"about": "Cartesian positions in Å, both relaxed in r²SCAN. The doped one has the lowest site at the interface, and began from PET-MAD's relaxed structure. Atoms count from 1.", "cell": [[-8.0261, 0.0, 0.0], [-4.013, -8.0261, 0.0], [0.0, 0.0, 61.3178]], "boundary_z": 37.63, "held_atoms": [1, 2, 8, 9, 15, 16, 22, 23, 29, 30, 31, 32, 33, 34, 35, 36, 161, 164, 165, 169, 170, 171, 172, 173, 174, 175, 176], "clean": ["Ge -8.327 -8.018 7.884", "Ge -7.975 -6.011 9.213", "Ge -1.960 -1.998 10.627", "Ge -6.022 -8.018 12.041", "Ge -8.028 -4.005 13.458", "Ge -8.022 -1.999 14.876", "Ge -6.016 -6.011 16.294", "Ge -4.314 -8.018 7.884", "Ge -3.962 -6.011 9.213", "Ge -5.973 -1.998 10.627", "Ge -10.035 -8.018 12.041", "Ge -4.015 -4.005 13.458", "Ge -4.009 -1.999 14.876", "Ge -10.029 -6.011 16.294", "Ge -4.315 -4.005 7.884", "Ge -3.962 -1.998 9.213", "Ge -9.986 -6.011 10.627", "Ge -2.009 -4.005 12.041", "Ge -8.028 -8.018 13.458", "Ge -8.022 -6.012 14.875", "Ge -2.003 -1.999 16.295", "Ge -8.328 -4.005 7.884", "Ge -7.975 -1.998 9.213", "Ge -5.973 -6.011 10.627", "Ge -6.022 -4.005 12.041", "Ge -4.015 -8.018 13.458", "Ge -4.009 -6.012 14.875", "Ge -6.016 -1.999 16.295", "H -9.834 -8.018 7.622", "H -7.677 -8.018 6.501", "H -11.690 -8.018 6.501", "H -5.821 -8.017 7.622", "H -5.822 -4.005 7.623", "H -3.665 -4.005 6.501", "H -9.835 -4.005 7.624", "H -7.679 -4.005 6.500", "Ge -6.015 -4.005 17.713", "Ge -4.008 -8.018 19.131", "Ge -4.008 -6.013 20.551", "Ge -6.014 -1.999 21.969", "Ge -10.027 -8.019 23.389", "Ge -4.007 -4.003 24.806", "Ge -4.011 -2.003 26.234", "Ge -10.023 -6.007 27.647", "Ge -1.994 -4.003 29.072", "Ge -8.004 -8.020 30.460", "Ge -2.002 -4.006 17.713", "Ge -8.022 -8.018 19.131", "Ge -8.021 -6.012 20.551", "Ge -2.001 -1.997 21.968", "Ge -6.014 -8.020 23.393", "Ge -8.021 -4.004 24.802", "Ge -8.017 -2.002 26.226", "Ge -6.014 -6.004 27.632", "Ge -6.019 -4.021 29.079", "Ge -4.020 -8.000 30.472", "Ge -6.015 -8.018 17.712", "Ge -8.022 -4.006 19.133", "Ge -8.021 -1.998 20.549", "Ge -6.015 -6.014 21.972", "Ge -6.013 -4.005 23.386", "Ge -4.005 -8.019 24.811", "Ge -4.002 -6.007 26.223", "Ge -6.019 -2.006 27.660", "Ge -10.029 -8.014 29.065", "Ge -4.002 -4.009 30.489", "Ge -10.028 -8.018 17.712", "Ge -4.009 -4.006 19.133", "Ge -4.008 -1.998 20.549", "Ge -10.028 -6.012 21.971", "Ge -2.002 -4.002 23.385", "Ge -8.023 -8.022 24.812", "Ge -8.023 -6.008 26.220", "Ge -1.996 -2.002 27.644", "Ge -6.009 -8.009 29.038", "Ge -8.023 -4.017 30.513", "Ge -8.034 -6.051 31.919", "Ge -1.992 -2.015 33.305", "Ge -2.011 0.002 34.707", "Ge -7.992 -3.668 36.175", "Ge -8.164 -0.377 36.301", "Ge -4.005 -6.008 31.919", "Ge -6.003 -1.899 33.290", "Ge -6.072 -0.025 34.925", "Ge -4.024 -4.022 35.978", "Ge -3.429 -2.050 37.419", "Ge -3.994 -1.988 31.882", "Ge -10.035 -6.097 33.370", "Ge -9.957 -4.063 34.710", "Ge -7.950 -7.972 36.207", "Ge -7.044 -6.281 37.838", "Ge -8.019 -1.973 31.887", "Ge -6.021 -5.994 33.326", "Ge -6.053 -3.903 34.651", "Ge -4.537 -5.991 37.373", "Ni -3.204 -5.627 39.341", "Ni -7.289 -4.038 38.423", "Ni -4.328 -7.911 38.760", "Ni -4.584 -1.475 39.584", "Ge -2.176 -1.241 39.582", "Ge -4.894 -3.820 39.074", "Ge -9.565 -4.264 38.578", "Ge -6.861 -1.760 38.917", "Ni -7.002 -0.674 40.966", "Ni -7.122 -7.166 40.094", "Ni -8.598 -2.871 40.408", "Ni -4.529 -4.414 41.367", "Ge -10.191 -4.484 41.231", "Ge -4.729 -6.772 40.774", "Ge -9.454 -7.114 40.092", "Ge -6.961 -4.830 40.625", "Ni -6.887 -3.663 42.636", "Ni -2.888 -2.164 41.725", "Ni -8.452 -5.973 42.143", "Ni -4.403 -7.430 43.036", "Ge -10.069 -7.528 42.881", "Ge -8.555 -1.749 42.454", "Ge -5.249 -2.107 41.848", "Ge -6.780 -7.850 42.342", "Ni -2.790 -5.189 43.443", "Ge -5.151 -5.120 43.577", "Ni -8.927 -2.122 37.745", "Ni -6.776 -6.695 44.350", "Ni -4.292 -0.951 43.841", "Ni -8.276 -2.455 44.701", "Ge -5.925 -2.504 44.584", "Ge -8.430 -4.795 44.142", "Ge -2.634 -2.848 44.004", "Ni -2.655 -1.679 46.018", "Ni -6.696 -0.182 45.124", "Ni -4.187 -3.954 45.522", "Ni -8.161 -5.463 46.401", "Ge -5.807 -5.525 46.289", "Ge -8.330 -7.805 45.856", "Ge -1.021 -0.128 45.258", "Ge -10.541 -5.875 45.690", "Ni -2.521 -4.713 47.698", "Ni -6.574 -3.202 46.813", "Ni -4.065 -6.998 47.196", "Ni -4.039 -0.470 48.115", "Ge -1.688 -0.535 47.999", "Ge -4.190 -2.807 47.545", "Ge -8.928 -3.136 46.936", "Ge -6.416 -0.868 47.391", "Ni -10.414 -7.730 49.405", "Ni -6.454 -6.233 48.504", "Ni -7.957 -1.975 48.898", "Ni -3.908 -3.528 49.793", "Ge -9.568 -3.552 49.637", "Ge -4.073 -5.838 49.193", "Ge -8.797 -6.158 48.640", "Ge -6.293 -3.890 49.076", "Ni -6.317 -2.745 51.091", "Ni -2.323 -1.271 50.255", "Ni -7.833 -4.985 50.593", "Ni -3.788 -6.484 51.423", "Ge -9.451 -6.551 51.407", "Ge -7.968 -0.801 50.918", "Ge -4.679 -1.190 50.347", "Ge -6.164 -6.933 50.762", "Ni -6.199 -5.740 52.740", "Ni -2.194 -4.256 51.807", "Ni -7.706 -8.019 52.254", "Ni -7.701 -1.494 53.126", "Ge -5.348 -1.563 53.013", "Ge -7.874 -3.815 52.664", "Ge -4.553 -4.171 52.068", "Ge -1.996 -1.959 52.549", "Ni -2.071 -0.742 54.432", "Ni -10.135 -7.265 53.550", "Ni -3.611 -3.020 53.935", "Ni -7.586 -4.522 54.818", "Ge -5.234 -4.591 54.704", "Ge -7.746 -6.860 54.256", "Ge -4.461 -7.197 53.663", "Ge -9.975 -4.928 54.111"], "doped": ["Ge -8.327 -8.018 7.736", "Ge -7.975 -6.011 9.065", "Ge -1.959 -2.002 10.481", "Ge -6.020 -8.022 11.897", "Ge -8.026 -4.012 13.317", "Ge -8.020 -2.007 14.737", "Ge -6.013 -6.023 16.158", "Ge -4.314 -8.018 7.736", "Ge -3.962 -6.011 9.065", "Ge -5.972 -2.001 10.481", "Ge -10.033 -8.022 11.897", "Ge -4.013 -4.012 13.317", "Ge -4.007 -2.007 14.737", "Ge -10.026 -6.023 16.158", "Ge -4.315 -4.005 7.736", "Ge -3.962 -1.998 9.065", "Ge -9.985 -6.015 10.481", "Ge -2.007 -4.009 11.897", "Ge -8.026 -8.025 13.317", "Ge -8.020 -6.020 14.737", "Ge -2.000 -2.010 16.159", "Ge -8.328 -4.005 7.736", "Ge -7.975 -1.998 9.065", "Ge -5.972 -6.015 10.481", "Ge -6.020 -4.009 11.897", "Ge -4.013 -8.025 13.317", "Ge -4.007 -6.020 14.737", "Ge -6.013 -2.010 16.159", "H -9.834 -8.018 7.473", "H -7.677 -8.018 6.353", "H -11.690 -8.018 6.353", "H -5.821 -8.017 7.474", "H -5.822 -4.005 7.475", "H -3.665 -4.005 6.353", "H -9.835 -4.005 7.476", "H -7.679 -4.004 6.352", "Ge -6.012 -4.018 17.579", "Ge -4.005 -8.033 19.000", "Ge -4.004 -6.029 20.423", "Ge -6.009 -2.018 21.842", "Ge -10.022 -8.041 23.264", "Ge -4.001 -4.025 24.687", "Ge -4.006 -2.025 26.118", "Ge -10.018 -6.037 27.527", "Ge -1.993 -4.036 28.954", "Ge -7.997 -8.051 30.357", "Ge -1.999 -4.018 17.579", "Ge -8.018 -8.033 19.000", "Ge -8.017 -6.028 20.423", "Ge -1.997 -2.016 21.841", "Ge -6.010 -8.041 23.268", "Ge -8.015 -4.026 24.682", "Ge -8.012 -2.026 26.110", "Ge -6.006 -6.035 27.513", "Ge -6.012 -4.053 28.961", "Ge -4.009 -8.024 30.367", "Ge -6.012 -8.030 17.579", "Ge -8.018 -4.021 19.001", "Ge -8.017 -2.015 20.420", "Ge -6.010 -6.033 21.846", "Ge -6.008 -4.025 23.263", "Ge -4.000 -8.045 24.688", "Ge -3.997 -6.035 26.101", "Ge -6.013 -2.032 27.547", "Ge -10.020 -8.039 28.954", "Ge -3.999 -4.043 30.379", "Ge -10.025 -8.030 17.578", "Ge -4.005 -4.021 19.001", "Ge -4.004 -2.014 20.420", "Ge -10.023 -6.031 21.846", "Ge -1.997 -4.022 23.263", "Ge -8.018 -8.046 24.690", "Ge -8.016 -6.033 26.100", "Ge -1.991 -2.028 27.532", "Ge -6.001 -8.035 28.932", "Ge -8.019 -4.059 30.388", "Ge -8.032 -6.080 31.818", "Ge -1.963 -2.060 33.180", "Ge -2.006 -0.053 34.584", "Ge -7.975 -3.657 36.137", "Ge -8.184 -0.381 36.217", "Ge -4.002 -6.033 31.827", "Ge -6.006 -1.959 33.171", "Ge -6.112 -0.082 34.790", "Ge -3.991 -4.022 35.880", "Ge -3.440 -2.095 37.376", "Ge -3.983 -2.025 31.777", "Ge -10.029 -6.117 33.280", "Ge -9.920 -4.075 34.626", "Ge -7.988 -8.123 36.023", "Sn -7.029 -6.313 37.710", "Ge -8.006 -2.017 31.752", "Ge -6.024 -6.023 33.237", "Ge -6.048 -3.934 34.581", "Ge -4.307 -5.996 37.287", "Ni -3.194 -5.610 39.332", "Ni -7.297 -3.945 38.427", "Ni -4.460 -7.869 38.721", "Ni -4.602 -1.456 39.549", "Ge -2.207 -1.247 39.557", "Ge -4.917 -3.814 39.026", "Ge -9.571 -4.230 38.571", "Ge -6.898 -1.676 38.887", "Ni -7.027 -0.625 40.947", "Ni -7.125 -7.174 40.140", "Ni -8.613 -2.843 40.396", "Ni -4.543 -4.384 41.335", "Ge -10.200 -4.462 41.228", "Ge -4.738 -6.743 40.765", "Ge -9.444 -7.087 40.101", "Ge -6.977 -4.813 40.603", "Ni -6.891 -3.651 42.621", "Ni -2.906 -2.142 41.706", "Ni -8.452 -5.950 42.144", "Ni -4.404 -7.411 43.031", "Ge -10.071 -7.509 42.874", "Ge -8.560 -1.728 42.441", "Ge -5.270 -2.082 41.819", "Ge -6.776 -7.842 42.360", "Ni -2.792 -5.172 43.438", "Ge -5.153 -5.101 43.558", "Ni -8.949 -2.102 37.690", "Ni -6.781 -6.672 44.349", "Ni -4.306 -0.940 43.833", "Ni -8.285 -2.436 44.689", "Ge -5.935 -2.493 44.573", "Ge -8.433 -4.774 44.140", "Ge -2.643 -2.829 43.990", "Ni -2.660 -1.665 46.011", "Ni -6.700 -0.169 45.117", "Ni -4.193 -3.936 45.510", "Ni -8.164 -5.450 46.398", "Ge -5.808 -5.509 46.285", "Ge -8.334 -7.791 45.849", "Ge -1.025 -0.110 45.253", "Ge -10.547 -5.861 45.684", "Ni -2.523 -4.702 47.694", "Ni -6.579 -3.189 46.807", "Ni -4.068 -6.986 47.192", "Ni -4.042 -0.460 48.109", "Ge -1.691 -0.524 47.995", "Ge -4.193 -2.796 47.538", "Ge -8.933 -3.122 46.928", "Ge -6.420 -0.856 47.385", "Ni -10.416 -7.722 49.401", "Ni -6.456 -6.222 48.501", "Ni -7.960 -1.965 48.893", "Ni -3.910 -3.519 49.788", "Ge -9.571 -3.544 49.635", "Ge -4.075 -5.829 49.190", "Ge -8.799 -6.149 48.635", "Ge -6.297 -3.880 49.072", "Ni -6.318 -2.739 51.088", "Ni -2.325 -1.265 50.251", "Ni -7.835 -4.979 50.590", "Ni -3.790 -6.480 51.421", "Ge -9.452 -6.546 51.406", "Ge -7.968 -0.796 50.917", "Ge -4.681 -1.182 50.343", "Ge -6.166 -6.927 50.759", "Ni -6.199 -5.740 52.740", "Ni -2.195 -4.252 51.806", "Ni -7.708 -8.016 52.252", "Ni -7.701 -1.494 53.126", "Ge -5.348 -1.563 53.013", "Ge -7.874 -3.814 52.664", "Ge -4.555 -4.168 52.065", "Ge -1.998 -1.956 52.546", "Ni -2.071 -0.742 54.432", "Ni -10.135 -7.265 53.550", "Ni -3.611 -3.020 53.936", "Ni -7.586 -4.522 54.818", "Ge -5.234 -4.591 54.704", "Ge -7.746 -6.860 54.256", "Ge -4.461 -7.197 53.663", "Ge -9.975 -4.928 54.112"]}, "notes_on_the_results": {"warnings": ["In r²SCAN the Fermi level of the clean and doped cells lies at or past a band edge of Ge. Carriers then limit the shift, which depends on the method's gap and the slab's thickness."]}, "run_times": ["r²SCAN relaxation in our DFT code, 22 runs (176 to 177 atoms): 631 to 2,058 s each on 16 vCPUs (AMD EPYC).", "search of the dopant's sites with the learned potential PET-MAD (176 atoms): 1,123 s on 16 vCPUs (AMD EPYC).", "r²SCAN single point in our DFT code, 14 runs (2 to 176 atoms): 5 to 223 s each on 16 vCPUs (AMD EPYC).", "r²SCAN single point in our DFT code, 17 runs (176 to 352 atoms): 300 to 1,293 s each on 32 vCPUs (AMD EPYC).", "HSE06 single point in our DFT code, 12 runs (176 atoms): 428 to 798 s each on 32 vCPUs (AMD EPYC).", "r²SCAN relaxation in our DFT code, 4 runs (352 atoms): 454 to 1,290 s each on 60 vCPUs (Intel Xeon).", "r²SCAN band edges of a bulk crystal in our DFT code, 2 runs (2 atoms): 6 to 7 s each on 16 vCPUs (AMD EPYC).", "HSE06 band edges of a bulk crystal in our DFT code (2 atoms): 9 s on 16 vCPUs (AMD EPYC)."]}